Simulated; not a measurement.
{"formula": "Bi3Ga5O12", "space_group": "Ia-3d", "property": "electronic permittivity and Born charges", "method": {"name": "HSE06 perturbation theory, with the ions held, on the structure from r²SCAN", "program": "dft", "known_error": "In our tests of HSE06 on 19 crystals without moments, the electronic permittivity was typically 2% from the measured one, and at worst 35% too low."}, "notes": ["The indices and the reflectance, at normal incidence, hold well below the gap and above the vibrations, and the polarisability is by Clausius and Mossotti's relation.", "Tensors have x along a and y in the plane of a and b, and a Born tensor is that of the atom at its site's listed position, with a row for each direction of the field. An element's sites are numbered in the structure's order.", "The structure's stability wasn't tested in HSE06.", "The values leave out spin–orbit coupling.", "The remaining notes are on the crystal's structure and ground state.", "With spin–orbit coupling a gap in r²SCAN is usually too narrow, so it needn't be nearer the real one than the gap without."], "caution": "The crystal's structure or ground state is in some doubt; see the notes after the results.", "values": {"electronic_permittivity": 4.73, "refractive_index": 2.18, "principal_refractive_indices": [2.176, 2.176, 2.176], "birefringence": 0.0, "reflectance_below_the_gap": 0.137, "electronic_polarisability_Å3_per_formula_unit": 32.6, "electronic_permittivity_tensor": [[4.73, 0, 0], [0, 4.73, 0], [0, 0, 4.73]], "born_charges_e": [{"site": "Bi", "mean": 4.86, "tensor": [[5.01, 0, 0], [0, 4.78, -0.42], [0, -0.42, 4.78]]}, {"site": "Ga1", "mean": 3.42, "tensor": [[3.42, 0.25, 0.5], [0.5, 3.42, 0.25], [0.25, 0.5, 3.42]]}, {"site": "Ga2", "mean": 2.99, "tensor": [[3.75, 0, 0], [0, 2.6, 0.23], [0, -0.23, 2.6]]}, {"site": "O", "mean": -2.53, "tensor": [[-2.52, -0.05, 0.12], [-0.02, -2.53, 0.43], [0.19, 0.3, -2.55]]}]}, "structure": {"cell": {"a": 12.534}, "sites": [["Bi", "24c", 0.125, 0, 0.25], ["Ga", "16a", 0, 0, 0], ["Ga", "24d", 0.375, 0, 0.25], ["O", "96h", 0.0311, 0.0514, 0.6478]], "relaxed_in": "r²SCAN", "starting_structure": "a calculated one from the Alexandria database"}, "ground_state": {"method": "r²SCAN", "program": "dft", "energy_above_hull_meV_per_atom": 25, "magnetic_order": "none"}, "notes_on_the_results": {"notes": ["The remaining notes are on the crystal's structure and ground state.", "The ground state's band edges weren't searched for again with spin–orbit coupling, so its gap with that may be too wide.", "Without spin–orbit coupling, a wide gap in r²SCAN of an oxide of Bi is typically within about 10% of the measured edge of absorption."]}, "run_times": {"this_property": ["HSE06 single point (80 atoms, 2×2×2 k-mesh): 1.9 min on 16 vCPUs (Intel Xeon).", "HSE06 DFPT permittivity and Born charges with their ground state (80 atoms, 2×2×2 k-mesh, further k-points of its own for the field's response): 5.8 min on 32 vCPUs (Intel Xeon).", "Together these used 3.6 vCPU-hours."]}}